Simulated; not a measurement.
{"formula": "Ca2CuAu3", "space_group": "Fmmm", "property": "plasma frequency and Fermi velocity", "method": {"name": "r²SCAN", "program": "The DFT code and BoltzTraP2 26.3.1", "known_error": "In our tests on 28 metals, its plasma frequencies missed the measured ones by 13% in the median and were mostly too high, most of all in the magnets Fe and FeSn, at 1.7 and 2.6 times the measured."}, "notes": ["BoltzTraP2 interpolated the bands from 2526 irreducible k-points. The sums over the Fermi surface are at 300 K, without spin–orbit coupling. The plasma frequency is Drude's, unscreened. All electrons are taken to have one mean free path λ, which isn't calculated. Correlations that make electrons heavier are left out."], "values": {"plasma_frequency_eV": 4.75, "rms_fermi_velocity_1e5_m_per_s": 7.94, "resistivity_times_mean_free_path_1e-16_ohm_m2": 18.3, "lowest_plasma_frequency_eV": 4.25, "highest_plasma_frequency_eV": 5.18, "resistivity_times_mean_free_path_along_best_axis_1e-16_ohm_m2": 15.4, "resistivity_times_mean_free_path_along_worst_axis_1e-16_ohm_m2": 23.9}, "structure": {"cell": {"a": 7.272, "b": 9.126, "c": 15.76}, "sites": [["Ca", "8f", 0.25, 0.25, 0.25], ["Ca", "8g", 0.2484, 0, 0], ["Cu", "8i", 0, 0, 0.3329], ["Au", "8i", 0, 0, 0.1732], ["Au", "16m", 0, 0.2379, 0.413]], "relaxed_in": "r²SCAN", "starting_structure": "a calculated one from the Alexandria database"}, "ground_state": {"method": "r²SCAN", "program": "dft", "energy_above_hull_meV_per_atom": 47, "magnetic_order": "none"}, "notes_on_the_results": {"notes": ["The plasma frequency is 5.18 eV along c, 4.76 along b and 4.25 along a, with a root mean square of 4.75. On their own k-mesh, these sums have 0.30 states per eV and atom at the Fermi level.", "The resistivity times λ is 15.4 × 10⁻¹⁶ Ω m² along c, 17.6 along b and 23.9 along a, with a harmonic mean of 18.3."]}, "run_times": {"this_property": ["r²SCAN single point with band energies, 12 runs (12 atoms, 189 k-points): from 17 s (bands at 60 k-points) to 55 s (bands at 471 k-points) on 16 vCPUs (AMD EPYC), summing to 8.0 min.", "BoltzTraP2, band interpolation and Boltzmann transport, 5 runs (12 atoms, 5 bands): from 6 s (60 irreducible k-points) to 38 s (2,526 irreducible k-points) on 4 vCPUs (Intel Xeon), summing to 75 s.", "Together these used 2.2 vCPU-hours."]}}